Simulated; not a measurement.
{"formula": "SrSe3", "space_group": "P-42_1m", "property": "second-order optical susceptibility", "method": {"name": "r²SCAN perturbation theory to third order, for the electrons at low frequency with the ions held, on the structure from r²SCAN+rVV10", "program": "The DFT code, with our own scripts for the figures over directions", "known_error": "In our tests on CdTe, ZnGeP₂, GaAs and ZnO, whose gaps in r²SCAN are under 1.5 eV, the largest entries were 1.2, 1.2, 1.35 and 3.2 times those measured with infrared light (ZnO's by Zu et al., arXiv:2304.14532), and a smaller entry was far rougher."}, "notes": ["The response has local fields but no excitons, and keeps r²SCAN's own gap, which is about 1.4 eV on its k-mesh, though a mesh can miss the band edges.", "d is half of χ⁽²⁾, in Voigt's notation with x, y and z along a, b and c. Symmetry, and Kleinman's at low frequency, gives the entries that aren't listed, and all change sign in the inverted crystal.", "A powder's d is Kurtz and Perry's root mean square over orientations, which ignores phase matching. The largest d is a size, without its sign.", "The remaining notes are on the crystal's structure and ground state.", "The gap in r²SCAN+rVV10 is typically 20 to 30% too narrow, by our tests."], "caution": "The crystal's structure or ground state is in some doubt; see the notes after the results.", "structure": {"cell": {"a": 7.146, "c": 4.016}, "sites": [["Sr", "2a", 0, 0, 0], ["Se", "2c", 0, 0.5, 0.1587], ["Se", "4e", 0.1972, 0.6972, 0.4877]], "relaxed_in": "r²SCAN+rVV10", "starting_structure": "a calculated one from the Alexandria database"}, "values": {"powder_d_pm_per_V": 7.03, "largest_d_with_pump_and_harmonic_polarised_alike_pm_per_V": 9.61, "light_polarised_for_that_d": "at θ = 55° from z and φ = 45° from x", "d_pm_per_V": {"d14": -8.32}, "refractive_indices_for_light_polarised": {"across c": 2.838, "along c": 2.816}, "miller_ratio_pm_per_V": 0.02}, "ground_state": {"method": "r²SCAN+rVV10", "program": "dft", "energy_above_hull_meV_per_atom": 32, "magnetic_order": "none"}, "notes_on_the_results": {"notes": ["Miller's ratio is the powder's d over the cube of the mean linear susceptibility. The run bounds its own numerical error at 0.04 pm/V in an entry of d.", "The remaining notes are on the crystal's structure and ground state.", "Learned potentials relaxed some other structures of this formula and put them higher, and DFT didn't calculate them, so one may still be lower."]}, "run_times": {"this_property": ["r²SCAN DFPT Raman tensors and χ⁽²⁾ with their ground state (8 atoms, 96 k-points, 360-point k-mesh for the density and further k-points of its own for the field's response): 82 s on 16 vCPUs (AMD EPYC)."]}}